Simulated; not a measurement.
{"formula": "AgCd2GaSe4", "space_group": "Pm", "property": "Seebeck coefficient against doping and temperature", "of": {"carriers": "electrons"}, "method": {"name": "Boltzmann equation at a constant relaxation time, on HSE06's bands with spin–orbit coupling, as our own script fitted them to its levels and r²SCAN's", "program": "The DFT code and BoltzTraP2 26.3.1", "known_error": "In our tests on five undoped semimetals at 300 K, it had the wrong sign in two, and missed the measured coefficients by 8 to 79 μV/K, while it gave another, Fe₂VAl, a false gap of about 1 eV. In later tests with the DFT code on ScAs and WSi₂, whose bands overlap by over 1 eV, it had the right signs, and missed their small coefficients by up to 7 μV/K. In our tests on 16 doped crystals with gaps under 1 eV in r²SCAN, it missed 66 measured coefficients by 20 μV/K in the median, and nine in ten by under 70."}, "notes": ["BoltzTraP2 interpolated the bands from 533 k-points that symmetry leaves distinct, and misses further points near the edges by about 1 meV.", "The undoped values hang on the gap, and the coefficient above all on the assumption that electrons and holes have the same relaxation time.", "Each mass is that of one parabolic band with as many electrons and the same conductivity or Seebeck coefficient. Those are of the electrons alone, and count the undoped crystal's own among them.", "The values without an axis are for grains of all orientations side by side. In so low a symmetry the axes are the conductivity's principal ones, which are found anew at each doping and temperature.", "While one sign of carrier conducts, the coefficient depends on how the relaxation time changes with energy, and not on its length. The second set of values has scattering in proportion to the density of states, which in doped crystals missed measurements by more, nearly always falling short, and sometimes had the wrong sign.", "Doping only moves the Fermi level in the static crystal's bands, which is crude at 10²¹ per cm³. Phonon drag and polarons are left out, and whether the crystal can be so doped or so heated isn't calculated.", "The remaining notes are on the crystal's structure and ground state.", "r²SCAN+rVV10 puts Cu's and Ag's filled d levels too high, so such a compound's gap is typically 0.6 to 1.1 eV too narrow, and can close."], "caution": "Some of these results are doubtful; see the notes after them.", "structure": {"cell": {"a": 6.955, "b": 4.15, "c": 7.418, "beta": 90.74}, "sites": [["Ag", "1a", 0, 0, 0], ["Cd", "1b", 0.0236, 0.5, 0.4978], ["Cd", "1b", 0.4805, 0.5, 0.8529], ["Ga", "1a", 0.4998, 0, 0.3322], ["Se", "1a", 0.1573, 0, 0.3217], ["Se", "1a", 0.6291, 0, 0.0341], ["Se", "1b", 0.1146, 0.5, 0.8296], ["Se", "1b", 0.6249, 0.5, 0.4947]], "relaxed_in": "r²SCAN+rVV10", "starting_structure": "a calculated one from the Materials Project"}, "values": {"net_doping_per_cm3": [1e+18, 1e+19, 1e+20, 1e+21], "seebeck_coefficient_microvolt_per_K": {"300 K": [-53, -97, -21, null], "600 K": [-40, -79, -45, null], "900 K": [-37, -57, -70, null]}, "seebeck_coefficient_with_scattering_by_density_of_states_microvolt_per_K": {"300 K": [-127, -73, 2, null], "600 K": [-112, -95, -3, null], "900 K": [-95, -87, -14, null]}, "seebeck_coefficient_by_axis_microvolt_per_K": {"best conducting": {"300 K": [6, -94, -23, null], "600 K": [34, -35, -50, null], "900 K": [36, 3, -76, null]}, "second": {"300 K": [-90, -99, -21, null], "600 K": [-108, -114, -45, null], "900 K": [-114, -114, -71, null]}, "third": {"300 K": [-123, -101, -18, null], "600 K": [-119, -119, -38, null], "900 K": [-115, -114, -57, null]}}, "conductivity_over_relaxation_time_1e18_per_ohm_m_s": {"300 K": [0.65, 1.6, 12, null], "600 K": [2.2, 2.7, 12, null], "900 K": [4.3, 4.6, 12, null]}, "conductivity_over_relaxation_time_by_axis_1e18_per_ohm_m_s": {"best conducting": {"300 K": [0.91, 2.1, 16, null], "600 K": [3.3, 3.7, 15, null], "900 K": [6.5, 6.6, 15, null]}, "second": {"300 K": [0.55, 1.5, 11, null], "600 K": [1.7, 2.3, 11, null], "900 K": [3.2, 3.6, 10, null]}, "third": {"300 K": [0.49, 1.4, 9.9, null], "600 K": [1.6, 2.1, 9.6, null], "900 K": [3.0, 3.4, 9.1, null]}}, "undoped_seebeck_coefficient_microvolt_per_K": {"300 K": -25, "600 K": -34, "900 K": -35}, "undoped_seebeck_coefficient_with_scattering_by_density_of_states_microvolt_per_K": {"300 K": -132, "600 K": -114, "900 K": -96}, "undoped_seebeck_coefficient_by_axis_microvolt_per_K": {"best conducting": {"300 K": 44, "600 K": 42, "900 K": 40}, "second": {"300 K": -71, "600 K": -107, "900 K": -113}, "third": {"300 K": -113, "600 K": -118, "900 K": -115}}, "undoped_conductivity_over_relaxation_time_1e18_per_ohm_m_s": {"300 K": 0.61, "600 K": 2.2, "900 K": 4.2}, "undoped_conductivity_over_relaxation_time_by_axis_1e18_per_ohm_m_s": {"best conducting": {"300 K": 0.89, "600 K": 3.3, "900 K": 6.5}, "second": {"300 K": 0.51, "600 K": 1.7, "900 K": 3.2}, "third": {"300 K": 0.44, "600 K": 1.6, "900 K": 3.0}}, "undoped_carriers_of_each_sign_per_cm3": {"300 K": 2.7e+18, "600 K": 1.1e+19, "900 K": 2.3e+19}, "fermi_level_above_the_conduction_band_bottom_eV": {"300 K": [0.03, 0.09, 0.41, null], "600 K": [0.08, 0.11, 0.4, null], "900 K": [0.12, 0.14, 0.38, null]}, "conductivity_mass_in_electron_masses": {"300 K": [0.18, 0.18, 0.23, null], "600 K": [0.18, 0.18, 0.24, null], "900 K": [0.2, 0.2, 0.25, null]}, "seebeck_mass_in_electron_masses": {"300 K": [0.18, 0.18, 0.15, null], "600 K": [0.17, 0.17, 0.16, null], "900 K": [0.17, 0.17, 0.18, null]}, "highest_power_factor_over_relaxation_time_1e10_W_per_m_K2_s": {"300 K": 1.6, "600 K": 3.6, "900 K": 5.8}, "doping_at_that_power_factor_per_cm3": {"300 K": 1e+19, "600 K": 3e+19, "900 K": 2e+20}, "seebeck_coefficient_at_that_power_factor_microvolt_per_K": {"300 K": -90, "600 K": -83, "900 K": -60}, "with_a_coefficient_of_at_least_100_microvolt_per_K": {"highest_power_factor_over_relaxation_time_1e10_W_per_m_K2_s": {"300 K": 1.5}, "doping_at_that_power_factor_per_cm3": {"300 K": 9e+18}, "seebeck_coefficient_at_that_power_factor_microvolt_per_K": {"300 K": -101}}, "gap_of_these_bands_eV": 0.02}, "ground_state": {"method": "r²SCAN+rVV10", "program": "dft", "energy_above_hull_meV_per_atom": 80, "magnetic_order": "none"}, "notes_on_the_results": {"notes": ["The bands are r²SCAN's, corrected by a fit to HSE06's own levels at 62 k-points. Near the edges the fit misses a point that is left out of it by about 25 meV, on average.", "The bands have a gap of 0.02 eV, against a gap of 0.01 eV in r²SCAN with spin–orbit coupling. A narrow gap or an overlap can change much with the method, and these results with it. HSE06 was made self-consistent on a thin k-mesh, which can widen a narrow gap by about 0.05 eV.", "Within 0.3 eV of their bottom, the conduction bands have minima at Γ (one valley). Near the valence band's top the fit misses one of HSE06's own levels by 71 meV.", "If the real crystal has a gap, even HSE06 may leave it too narrow or closed, since the structure was relaxed without one, which can move the bonds that set it.", "The undoped crystal's own electrons and holes change the coefficient by 10 μV/K or more up to 10¹⁸ per cm³ at 300 K, up to 10¹⁹ at 600 K and up to 10¹⁹ at 900 K, and the second set's often at heavier doping and lower temperature too. Those values hang on the gap, and on giving electrons and holes the same relaxation time.", "A null Seebeck coefficient at one doping is where the Fermi level would lie over 0.5 eV beyond the gap, which wasn't calculated.", "The highest power factor is sought among the dopings of 10¹⁷ to 10²¹ per cm³ that give the coefficient the carriers' own sign, and leave the Fermi level within 0.5 eV of the gap. At 900 K it is still rising at one of those limits. At 300, 600 and 900 K its coefficient is under 100 μV/K in size, so the carriers' own conduction of heat would leave a poor thermoelectric.", "The remaining notes are on the crystal's structure and ground state.", "Another structure of this formula, one from Alexandria in space group I-42m, lies 78 meV per atom below the crystal."]}, "run_times": {"this_property": ["r²SCAN single point (8 atoms, 48 k-points): 18 s on 4 vCPUs (Intel Xeon).", "r²SCAN single point (8 atoms, 400 k-points): 14 s on 16 vCPUs (Intel Xeon).", "r²SCAN single point with band energies (8 atoms, 216 k-points, bands at 304 k-points): 35 s on 16 vCPUs (Intel Xeon).", "r²SCAN single point with band energies, 2 runs (8 atoms, 216 k-points): 44 s (bands at 33 k-points) and 51 s (bands at 44 k-points) on 4 vCPUs (Intel Xeon).", "r²SCAN+SOC single point with band energies, 12 runs (8 atoms, 224 k-points): from 47 s (bands at 4 k-points) to 2.1 min (bands at 65 k-points) on 16 vCPUs (Intel Xeon), summing to 18 min.", "Gaussian-process model of a hybrid's correction to the bands, 5 runs: 2 to 3 s each on 4 vCPUs (AMD EPYC), summing to 11 s.", "HSE06+SOC single point with band energies, 4 runs (8 atoms, 18 k-points, light settings): from 3.0 min (bands at 12 k-points) to 3.8 min (bands at 18 k-points) on 16 vCPUs (Intel Xeon), summing to 14 min.", "BoltzTraP2, band interpolation and Boltzmann transport (8 atoms, 8 bands, 533 irreducible k-points): 23 s on 4 vCPUs (AMD EPYC).", "BoltzTraP2, band interpolation and search for valleys (8 atoms, 8 bands, 533 irreducible k-points): 20 s on 4 vCPUs (AMD EPYC).", "Together these used 8.8 vCPU-hours."]}}